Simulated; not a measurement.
{"formula": "SbBO4", "space_group": "I4_1/amd", "property": "relaxed structure and formation energy", "method": {"name": "r²SCAN", "program": "dft", "known_error": "On oxides and halides in our tests, it missed measured formation enthalpies by 0.07 eV per atom and volumes by 1% on average. Its competing phases and elements may have used any of our builds. Put on one zero, their energies agreed within 0.13 meV per atom in nine of ten, but about one magnetic run in fifty ended in another state."}, "notes": ["A learned potential took the relaxation's first steps, and DFT finished it. No distortion of lower symmetry was looked for, except any that an order of spins or orbitals brings, so the crystal may be unstable against one.", "The values with spin–orbit coupling rest on a further run, with no atom moved. All the others leave it out.", "The hull is built from a list of measured and predicted phases of these elements, in the same method. Most of those were relaxed by a learned potential and then loosely by DFT, which in a few left the potential's cell as it was.", "The formation energy is relative to rhombohedral Sb, α-rhombohedral B and O₂ molecules.", "The gap in r²SCAN is typically 20 to 30% too narrow, by our tests."], "structure": {"origin_choice": 2, "cell": {"a": 6.235, "c": 5.546}, "sites": [["Sb", "4a", 0, 0.75, 0.125], ["B", "4b", 0, 0.25, 0.375], ["O", "16h", 0, 0.0735, 0.1973]], "relaxed_in": "r²SCAN", "before_relaxation": {"source": "a calculated one from the Open Quantum Materials Database", "space_group": "I4_1/amd", "origin_choice": 2, "cell": {"a": 6.241, "c": 5.554}, "sites": [["Sb", "4a", 0, 0.75, 0.125], ["B", "4b", 0, 0.25, 0.375], ["O", "16h", 0, 0.0736, 0.1974]]}}, "values": {"formation_energy_eV_per_atom": -1.794, "energy_above_hull_meV_per_atom": 91, "cohesive_energy_eV_per_atom": 5.14, "band_gap_eV": 2.4, "gap_is_direct": false, "least_direct_gap_eV": 2.43, "density_g_per_cm3": 6.06, "volume_Å3_per_atom": 8.98, "magnetic_order": "none", "formation_energy_with_spin_orbit_eV_per_atom": -1.787, "band_gap_with_spin_orbit_eV": 2.41, "least_direct_gap_with_spin_orbit_eV": 2.44, "dimensions_of_bonding": 3, "is_polar": false, "nearest_neighbours_Å": {"B–O": 1.48, "Sb–O": 2.06}, "neighbours": {"Sb": "8 O (4 at 2.06 and 4 at 2.10 Å)", "B": "4 O at 1.48 Å", "O": "1 B at 1.48 Å and 2 Sb at 2.06 and 2.10 Å"}, "shortest_distances_of_other_pairs_Å": {"Sb–Sb": 3.41}, "lowest_mixture_of_other_formulas": [{"formula": "Sb2O5", "space_group": "C2/c", "share_of_atoms": 0.583, "formation_energy_eV_per_atom": -1.415}, {"formula": "B2O3", "space_group": "P3_121", "share_of_atoms": 0.417, "formation_energy_eV_per_atom": -2.544, "structure_is_from": "the Materials Project"}], "energy_above_that_mixture_meV_per_atom": 91}, "notes_on_the_results": {"notes": ["Through its 8 O, Sb shares edges with 4 Sb and 2 B, and corners with 4 B. Through its 4 O, B shares edges with 2 Sb, and corners with 4 Sb.", "Another structure of this formula, one built by analogy with a form of BAsO₄, in space group I-4, lies 59 meV per atom above the crystal.", "No moments survive from a start with parallel spins.", "The band gap is indirect, from a point near k = (0, 0, 0.23) to Γ. At their nearest, the two edges' k-points lie 0.26 Å⁻¹ apart. The least direct gap lies at Γ. Here k is in the reciprocal axes of the conventional cell."]}, "run_times": {"relaxation_and_ground_state": ["The learned potential PET-MAD, first guess at the structure, which DFT may not use (12 atoms): 16 s on 4 vCPUs (AMD EPYC).", "r²SCAN single point, 3 runs (12 atoms): from 8 s (4×4×4 k-mesh) to 12 s (5×5×5 k-mesh, spin-polarised) on 4 vCPUs (Intel Xeon), summing to 30 s.", "r²SCAN relaxation (12 atoms, 5×5×5 k-mesh, 7 steps): 13 s on 4 vCPUs (Intel Xeon).", "r²SCAN single point with band energies, 2 runs (12 atoms, 5×5×5 k-mesh): 8 s (bands at 9 k-points) and 19 s (bands at 60 k-points) on 4 vCPUs (Intel Xeon).", "r²SCAN+SOC single point with band energies (12 atoms, 4×4×4 k-mesh, bands at 9 k-points): 15 s on 4 vCPUs (Intel Xeon).", "Together these used 6.7 vCPU-minutes."]}}